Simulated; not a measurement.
{"formula": "ZrNbNiP", "space_group": "P2_1/m", "property": "optical response and colour of a metal", "method": {"name": "r²SCAN", "program": "dft", "known_error": "In our tests on 21 metals, its reflectance near 633 nm missed the measured one by 4 percentage points in the median, but by 19 to 28 in copper, TiN and AuAl₂, and in an earlier test by 38 in VN."}, "notes": ["The spectrum is that of independent particles, without local fields or spin–orbit coupling. The free electrons' damping isn't calculated, but taken as 0.1 eV. The transitions between bands are smeared by 0.1 eV, and their lifetimes, which would smooth peaks and dips, are left out.", "A reflectance is a flat surface's at normal incidence, and the colour is that of its mirror reflection in daylight. They and ε are means over polarisations. The film is free-standing and has that mean ε, and the sunlight is AM1.5G. The sphere is far smaller than the wavelength, and a value for a range is a mean over photon energy.", "The lowest plasmon is taken as the first energy at which ε₁ rises through zero with an ε₂ under 2, or under 5 if that zero is sharp. The strongest peak of energy loss can lie far higher. Over 8 eV ε₁ often grazes zero, so the plasmon can be many eV wide, and another zero could have counted. Its energy hasn't been tested against measurement."], "values": {"unscreened_plasma_energy_of_free_electrons_eV": 3.09, "least_unscreened_plasma_energy_over_polarisations_eV": 2.18, "polarisation_of_plasmon_and_onset": "in the direction in which the crystal conducts best", "lowest_plasmon_eV": 19.16, "interband_onset_eV": null, "reflectance_percent": {"450 nm": 48, "550 nm": 49, "633 nm": 49, "650 nm": 49}, "permittivity_at_633_nm": {"ε1": 6.4, "ε2": 19}, "interband_ε2": {"0.5 eV": 50, "0.75 eV": 37, "1 eV": 31, "1.25 eV": 27, "1.5 eV": 22, "2 eV": 19, "3 eV": 17, "5 eV": 12}, "colour_CIELAB": {"L*": 75, "a*": 0, "b*": 1, "C*": 1}, "sunlight_absorbed_by_an_opaque_piece_percent": 47, "daylight_through_a_10_nm_film_percent": 23, "width_of_hyperbolic_range_eV": 0.0, "absorption_of_a_small_sphere_in_water_um2_per_um3": {"400 to 700 nm": 12, "700 to 1350 nm": 5.2}, "mean_interband_ε2_from_800_to_2500_nm": 32}, "structure": {"cell": {"a": 5.073, "b": 3.582, "c": 7.282, "beta": 110.26}, "sites": [["Zr", "2e", 0.2074, 0.25, 0.4264], ["Nb", "2e", 0.1959, 0.25, 0.9314], ["Ni", "2e", 0.6416, 0.25, 0.2755], ["P", "2e", 0.6428, 0.25, 0.7965]], "relaxed_in": "r²SCAN", "starting_structure": "a calculated one from the Open Quantum Materials Database"}, "ground_state": {"method": "r²SCAN", "program": "dft", "energy_above_hull_meV_per_atom": 58, "magnetic_order": "none"}, "notes_on_the_results": {"notes": ["The free electrons' plasma energy is 3.09 eV (4.1 along b, 2.7 along a and 2.2 perpendicular to the ab plane). The plasmon is given for light polarised in the direction in which the crystal conducts best. That polarisation's ε₁ first rises through zero at 1.11 eV, but with an ε₂ of 27 that is too damped to count as a plasmon. The lowest zero that is sharp, or has little loss, is the plasmon at 19.16 eV.", "For light polarised in the direction in which the crystal conducts best, the ε₂ of the transitions between bands is already over 1 at 0.3 eV, the lowest energy that is looked at, so no onset is given. A clear window, in which it stays under 1 just above the plasmon, is looked for only where the plasmon lies under 5 eV.", "At 633 nm, depending on the polarisation, the reflectance runs from 48 to 51%, a contrast of 4 points by the unrounded values.", "The absorption of a small sphere of it in water has no strong, clear peak between 0.5 and 5 eV, but rises to 40 μm² per μm³ by 5 eV. The sphere's plasmon needs ε₁ near −3.5 and a small ε₂.", "From 3.36 eV to 4.03 eV, ε₁ is negative for one polarisation and positive for another, and that is the widest of several such stretches. But to count as hyperbolic it has to be larger in size than ε₂ in both, and no such range is 0.05 eV wide. Within that stretch it comes nearest at 3.60 eV, where ε is −1.8 + 14i at 53° from c and 2.2 + 13i along b."]}, "run_times": {"this_property": ["r²SCAN single point with independent-particle optics (8 atoms, 480 k-points, 240-point k-mesh for the optics, 118 bands, k·p interpolation between the k-points): 2.5 min on 4 vCPUs (Intel Xeon)."]}}